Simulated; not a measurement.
{"series": "on hydroxylated monoclinic HfO₂(-111), with 2.3 terminal OH and 2.3 bridging OH per nm²: first HfL₄ binds at O–H and loses L as HL; then the grafted group loses L as HL to another O–H; and in this step the grafted group loses L as HL to another O–H", "what_changes": "the ligand L", "about": "These values are gathered from the members' own records, and the series may have further members that aren't given here. A pair of members is compared in the methods that have both. The methods disagree on it if two put it in opposite orders, each by more than any stated margin, and it's otherwise too close to tell if one is within that margin. Signs are counted likewise. A percentage is null where the mean size is within the margin. Agreement between methods doesn't show that they're right.", "quantities": [{"quantity": "the barrier from the lowest earlier minimum on the surface to the saddle, in eV"}, {"quantity": "the largest rise on the whole way from the reactants to the products, any desorption included, in eV", "methods_and_checks": ["Plane-wave PAW DFT on slabs in the DFT code, with no zero-point terms. A learned potential proposed the structures, r²SCAN+rVV10 converged them, and any other method is a single point on those. This sort of step missed our check against measurements. Against 4 measured apparent activation energies, of silanes with silica's OH and of water with Al–CH₃, with zero-point terms added, r²SCAN+rVV10 was off by 0.27 eV on average (31% of their mean size), and too low in 2. On the same structures the error was 0.26 eV (30%) in HSE06-D3(BJ), 0.28 eV (33%) in rev-vdW-DF2, 0.48 eV (56%) in RPBE. Of 5 differences over 0.3 eV between those cases, r²SCAN+rVV10 had the right sign in 3, and was off by 0.45 eV (55%) on average. One reference was measured in supercritical CO₂, and one is our slope through two measured rates. No barrier of a metal precursor, or on a nitride, was checked. As a rough test of energies, one molecule's ligand exchanges in r²SCAN+rVV10 released this share of a whole cycle's measured heat, which includes the film's condensation: 72% for Al₂O₃. RPBE has no dispersion term, so can put a state that dispersion binds, as it does a large adsorbed molecule, far too high. The methods' agreement is therefore also counted without it."], "members": [{"member": "NEtMe", "note": "Its own record lists a doubt. Its largest rise ends at a product far above its lowest.", "r²SCAN+rVV10": 2.48, "HSE06-D3(BJ)": 2.59, "rev-vdW-DF2": 2.25, "RPBE": 1.28, "ωB97M-V": 2.65}, {"member": "NMe₂", "note": "Its own record lists a doubt. Its largest rise ends at a product far above its lowest.", "r²SCAN+rVV10": 1.98, "HSE06-D3(BJ)": 1.99, "rev-vdW-DF2": 1.82, "RPBE": 1.29, "ωB97M-V": 2.09}], "agreement": {"margin": 0.03, "all methods but RPBE": {"on_each_member's_sign": {"agree": 2, "disagree": 0}, "on_each_pair's_order": {"agree": 1, "disagree": 0}}, "all methods": {"on_each_member's_sign": {"agree": 2, "disagree": 0}, "on_each_pair's_order": {"agree": 0, "disagree": 0, "too_close_to_tell": 1}}, "HSE06-D3(BJ) against r²SCAN+rVV10": {"on_each_member's_sign": {"agree": 2, "disagree": 0}, "on_each_pair's_order": {"agree": 1, "disagree": 0}, "mean_difference": 0.06, "mean_absolute_difference_as_percent_of_the_mean_size": 2.7, "mean_absolute_difference_in_changes_between_members_as_percent_of_their_mean_size": 20.0}, "rev-vdW-DF2 against r²SCAN+rVV10": {"on_each_member's_sign": {"agree": 2, "disagree": 0}, "on_each_pair's_order": {"agree": 1, "disagree": 0}, "mean_difference": -0.195, "mean_absolute_difference_as_percent_of_the_mean_size": 8.7, "mean_absolute_difference_in_changes_between_members_as_percent_of_their_mean_size": 14.0}, "ωB97M-V against r²SCAN+rVV10": {"on_each_member's_sign": {"agree": 2, "disagree": 0}, "on_each_pair's_order": {"agree": 1, "disagree": 0}, "mean_difference": 0.14, "mean_absolute_difference_as_percent_of_the_mean_size": 6.3, "mean_absolute_difference_in_changes_between_members_as_percent_of_their_mean_size": 12.0}, "RPBE against r²SCAN+rVV10": {"on_each_member's_sign": {"agree": 2, "disagree": 0}, "on_each_pair's_order": {"agree": 0, "disagree": 0, "too_close_to_tell": 1}, "mean_difference": -0.945, "mean_absolute_difference_as_percent_of_the_mean_size": 42.4, "mean_absolute_difference_in_changes_between_members_as_percent_of_their_mean_size": 102.0}}}, {"quantity": "the reaction energy, in eV", "methods_and_checks": ["Plane-wave PAW DFT on slabs in the DFT code, with no zero-point terms. A learned potential proposed the structures, r²SCAN+rVV10 converged them, and any other method is a single point on those. This sort of step missed our check against measurements. Against 4 measured apparent activation energies, of silanes with silica's OH and of water with Al–CH₃, with zero-point terms added, r²SCAN+rVV10 was off by 0.27 eV on average (31% of their mean size), and too low in 2. On the same structures the error was 0.26 eV (30%) in HSE06-D3(BJ), 0.28 eV (33%) in rev-vdW-DF2, 0.48 eV (56%) in RPBE. Of 5 differences over 0.3 eV between those cases, r²SCAN+rVV10 had the right sign in 3, and was off by 0.45 eV (55%) on average. One reference was measured in supercritical CO₂, and one is our slope through two measured rates. No barrier of a metal precursor, or on a nitride, was checked. As a rough test of energies, one molecule's ligand exchanges in r²SCAN+rVV10 released this share of a whole cycle's measured heat, which includes the film's condensation: 72% for Al₂O₃. RPBE has no dispersion term, so can put a state that dispersion binds, as it does a large adsorbed molecule, far too high. The methods' agreement is therefore also counted without it."], "members": [{"member": "NEtMe", "note": "Its own record lists a doubt. Its largest rise ends at a product far above its lowest.", "r²SCAN+rVV10": 1.68, "HSE06-D3(BJ)": 1.74, "rev-vdW-DF2": 1.41, "RPBE": -0.06, "ωB97M-V": 1.85}, {"member": "NMe₂", "note": "Its own record lists a doubt. Its largest rise ends at a product far above its lowest.", "r²SCAN+rVV10": 1.1, "HSE06-D3(BJ)": 1.1, "rev-vdW-DF2": 0.88, "RPBE": -0.19, "ωB97M-V": 1.16}], "agreement": {"margin": 0.03, "all methods but RPBE": {"on_each_member's_sign": {"agree": 2, "disagree": 0}, "on_each_pair's_order": {"agree": 1, "disagree": 0}}, "all methods": {"on_each_member's_sign": {"agree": 0, "disagree": 2}, "on_each_pair's_order": {"agree": 1, "disagree": 0}}, "HSE06-D3(BJ) against r²SCAN+rVV10": {"on_each_member's_sign": {"agree": 2, "disagree": 0}, "on_each_pair's_order": {"agree": 1, "disagree": 0}, "mean_difference": 0.03, "mean_absolute_difference_as_percent_of_the_mean_size": 2.2, "mean_absolute_difference_in_changes_between_members_as_percent_of_their_mean_size": 10.3}, "rev-vdW-DF2 against r²SCAN+rVV10": {"on_each_member's_sign": {"agree": 2, "disagree": 0}, "on_each_pair's_order": {"agree": 1, "disagree": 0}, "mean_difference": -0.245, "mean_absolute_difference_as_percent_of_the_mean_size": 17.6, "mean_absolute_difference_in_changes_between_members_as_percent_of_their_mean_size": 8.6}, "ωB97M-V against r²SCAN+rVV10": {"on_each_member's_sign": {"agree": 2, "disagree": 0}, "on_each_pair's_order": {"agree": 1, "disagree": 0}, "mean_difference": 0.115, "mean_absolute_difference_as_percent_of_the_mean_size": 8.3, "mean_absolute_difference_in_changes_between_members_as_percent_of_their_mean_size": 19.0}, "RPBE against r²SCAN+rVV10": {"on_each_member's_sign": {"agree": 0, "disagree": 2}, "on_each_pair's_order": {"agree": 1, "disagree": 0}, "mean_difference": -1.52, "mean_absolute_difference_as_percent_of_the_mean_size": 109.0, "mean_absolute_difference_in_changes_between_members_as_percent_of_their_mean_size": 77.6}}}]}